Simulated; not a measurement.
{"formula": "BaRhIrZn", "space_group": "R3m", "property": "orbital make-up of the electronic states", "method": {"name": "r²SCAN, with Löwdin's projections of the states", "program": "our DFT code", "known_error": "In our tests on 61 crystals, our DFT code and VASP agreed within 0.05 eV on a centre and 1 point on a share nine times in ten, but another choice of orbitals often changes a share by 10 to 60% of itself, and typically moves a centre by 0.1 eV, or by 0.3 for an early metal's d and 0.7 for a metal's p."}, "notes": ["Our DFT code projects the states on free atoms' orbitals, made orthogonal by Löwdin's method, and our own script averages over energy, so counts and shares are approximate.", "A shell's centre is the mean energy of the middle 80% of its filled states, over all its element's atoms, and its marks are the means around their 10% and 90% points. Its count includes its share of the bonds, so a formally empty shell has one too.", "In our tests against measurement (in arXiv:1505.05245 and arXiv:2007.11150), r²SCAN put the d states of Zn and Cd 1.6 to 3.2 eV too high.", "Energies are from the Fermi level, and states are counted down to −12 eV, or −17 for Ba 5p and Zn 3d. A shell may have gaps between its marks, so its centre is a mean and needn't be a level. Weight in a distant band can pull a mark far out, and the centre too.", "Densities of states are of both spins, and are converged to about 5%, except beside narrow peaks and in dips. Those at the Fermi level are averaged over about 0.1 eV, so beside a steep edge they take in its tail.", "The rest of the states lies in shells that aren't named, such as most elements' outer s, or in no orbital, as between the atoms. Most metals' empty p shells aren't projected on, so their neighbours' counts and shares take in part of that weight.", "The empty d shell of Ba is projected on for the shares, and not for the counts.", "The d shell of Ba is wide enough to take in part of the neighbours' states, so its weight at the Fermi level can be too high.", "These states are calculated without spin–orbit coupling, which would split Ba 5p and Ir 5d.", "The remaining notes are on the crystal's structure and ground state.", "The magnetic orders were compared without spin–orbit coupling, which is strong on Rh, and can change which is lowest."], "caution": "The crystal's structure or ground state is in some doubt; see the notes after the results.", "values": {"filled_shells": {"Ba 5p": {"electrons_per_atom": 6.0, "centre_eV": -13.79, "lower_mark_eV": -14.0, "upper_mark_eV": -13.6}, "Rh 4d": {"electrons_per_atom": 8.5, "centre_eV": -2.62, "lower_mark_eV": -4.6, "upper_mark_eV": -0.7}, "Ir 5d": {"electrons_per_atom": 8.3, "centre_eV": -2.47, "lower_mark_eV": -4.7, "upper_mark_eV": -0.6}, "Zn 3d": {"electrons_per_atom": 10.0, "centre_eV": -7.44, "lower_mark_eV": -7.6, "upper_mark_eV": -6.9}}, "states_at_the_fermi_level_per_eV_per_atom": 0.75, "mean_states_per_eV_per_atom_in_ranges_from_the_fermi_level": {"−1.5 to 0 eV": 0.87, "−0.3 to 0 eV": 0.67, "0 to 0.3 eV": 0.6, "0 to 1.5 eV": 0.66}, "shares_at_the_fermi_level_percent": {"Ir 5d": 42, "Rh 4d": 42, "Ba 5d": 5, "Zn 3d": 1, "the rest": 10}, "states_at_the_fermi_level_per_eV_per_atom_of_its_element": {"Ba 5d": 0.15, "Rh 4d": 1.27, "Ir 5d": 1.28, "Zn 3d": 0.016}}, "structure": {"cell": {"a": 4.403, "c": 16.685}, "sites": [["Ba", "3a", 0, 0, 0], ["Rh", "3a", 0, 0, 0.1843], ["Ir", "3a", 0, 0, 0.5086], ["Zn", "3a", 0, 0, 0.8153]], "relaxed_in": "r²SCAN", "starting_structure": "a calculated one from the Alexandria database"}, "ground_state": {"method": "r²SCAN", "program": "our DFT code", "energy_above_hull_meV_per_atom": 86, "magnetic_order": "ferromagnetic", "kind_of_order_is_decided_in_this_method": false}, "notes_on_the_results": {"notes": ["Within 1.5 eV of the Fermi level the density of states, per eV and atom and averaged over about 0.1 eV, is highest (1.35) at −1.45 eV. Within 1.5 eV of the Fermi level it is lowest (0.34) at +0.30 eV.", "The remaining notes are on the crystal's structure and ground state.", "The magnetic order is undecided, since the lowest states are too close to rank with confidence. DFT often gives a metal weak moments that the real one lacks, so this one's may not be real."]}, "run_times": {"this_property": ["Our DFT code, r²SCAN single point with density of states, 2 runs (4 atoms, 10×10×10 k-mesh, 18×18×18 k-mesh for the density of states, spin-polarised): 55 to 63 s each on 16 vCPUs.", "Of these, the runs added for the analysis of the shells (methods run: r²SCAN) used 17 vCPU-minutes.", "Of these, the runs added for the analysis of the Fermi level (methods run: r²SCAN) used 15 vCPU-minutes.", "A calculation may also rest on runs that weren't added for it."]}}